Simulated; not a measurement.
{"formula": "Cu6ZnO8", "space_group": "Fm-3m", "property": "magnetocrystalline anisotropy and orbital moments", "method": {"name": "r²SCAN with spin–orbit coupling, by second variation with a local stand-in for r²SCAN's exchange–correlation kernel in the spins' response", "program": "dft", "known_error": "On 20 ferromagnetic metals in our tests, given their measured structures and orders, it had the measured easy direction for 15 and the anisotropy constant within a factor of two for 10, but another order can reverse its sign."}, "notes": ["These values belong to the calculated collinear order, which may well not be the real one, and another order would have others.", "The finest k-mesh has 1,536 points, with 107 empty bands and a smearing of 0.1 eV.", "The remaining notes are on the crystal's structure and ground state.", "Without a U, r²SCAN can turn an insulating oxide or halide with moments into a metal.", "r²SCAN can give a metal moments that are too large, or that the real one lacks, and can choose the wrong order."], "caution": "The crystal's structure or ground state is in some doubt; see the notes after the results.", "values": {"anisotropy_constant_MJ_per_m3": null}, "structure": {"cell": {"a": 9.012}, "sites": [["Cu", "24d", 0, 0.25, 0.25], ["Zn", "4a", 0, 0, 0], ["O", "32f", 0.1417, 0.1417, 0.1417]], "relaxed_in": "r²SCAN", "starting_structure": "a calculated one, made by putting other elements into a structure from the Materials Project or the Crystallography Open Database and relaxing it with the learned potential PET-OMat"}, "ground_state": {"method": "r²SCAN", "program": "dft", "energy_above_hull_meV_per_atom": 46, "magnetic_order": "ferrimagnetic", "kind_of_order_is_decided_in_this_method": false}, "notes_on_the_results": {"notes": ["None of the figures below is given as a value, since it is an oxide or a halide that comes out as a metal, which is often false and then spoils the anisotropy.", "Spin–orbit coupling is added to the collinear state by second variation. In r²SCAN the spin moments within atomic spheres are Cu 0.34 and −0.46; O 0.13 and 0.02 μB. The net spin moment gives μ₀M = 0.12 T.", "The easiest direction comes out as c. Spins along [1 −1 0] cost 0.0233 meV per magnetic atom more, and along [110], the hardest, 0.1231. The barrier between the first two is K = 0.122 MJ/m³, to within about 0.042 from the k-points and their smearing. The order has less symmetry than the crystal, and these directions are for one of its domains.", "Orbital moments within atomic spheres, in second variation, with the spins along c and then along [1 −1 0], and positive where parallel to the atom's spin: Cu 0.021 and 0.020 μB.", "In the calculated order, spins are opposed in 1/3 of the Cu–Cu pairs at 3.19 Å and in 1/3 at 4.51 Å. The real crystal's pattern can be another.", "The remaining notes are on the crystal's structure and ground state.", "The magnetic order is undecided, since the lowest states are too close to rank with confidence.", "In its magnetic order, a distortion strains the crystal by up to 0.7% and shifts atoms by up to 0.03 Å, which is averaged out in the structure that is given."]}, "run_times": {"this_property": ["r²SCAN single point with force-theorem magnetic anisotropy, 2 runs (15 atoms, 192 k-points, spin-polarised): 43 s and 2.1 min (1,536-point k-mesh for the non-self-consistent bands) on 16 vCPUs (AMD EPYC).", "pymatgen, Ewald sums of magnetic dipoles: 1 s on 4 vCPUs (AMD EPYC).", "Together these used 45 vCPU-minutes."]}}